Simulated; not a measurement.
{"reaction": "[Zr(NCO)4]2 → 2 Zr(NCO)4", "what": "Splitting the dimer of tetrakis(isocyanato)zirconium, in the gas", "ligands": {"NCO": "isocyanato"}, "about": "Each species is calculated as one uncharged molecule in vacuum, in its lowest form found, whatever its form in a real solid, liquid or vapour. Molecules are chosen to fill series, and some have never been made.", "series": ["Splitting the dimer of M(NCO)4, in the gas", "Splitting the dimer of ZrZ4, in the gas"], "method": {"program": "The DFT code, in Gaussian basis sets, with all electrons and scalar relativity (X2C).", "structures": "Shapes, conformers and spins were searched with the learned potential OrbMol-v2. The lowest few of each spin were then relaxed in PBE0-D3(BJ), which also gave the harmonic vibrations. That used x2c-TZVPPall on C and H, and the energies' basis on other atoms.", "energies": "Single points on those structures, each with a search for lower electronic states, in x2c-TZVPPall (quadruple zeta from K on) with added diffuse functions, and with no counterpoise correction. Open shells are unrestricted, and so is a singlet where that lowers it. Each species has the spin that is lowest in ωB97M-V, which is the main method. ωB97M(2) is a double hybrid.", "thermal_terms": "An ideal gas at 1 bar, of rigid rotors with PBE0-D3(BJ)'s unscaled harmonic vibrations. The entropy of modes under about 100 cm⁻¹ is damped by Grimme's formula. Only one conformer counts, so entropies and free energies of floppy molecules are rough. All the methods share these terms, and the spin–orbit shift.", "charges_and_bond_orders": "Intrinsic charges and spin populations come from the DFT code's own form of intrinsic atomic orbitals, and bond orders are Wiberg–Mayer indices in similar orbitals.", "spin_orbit_coupling": "Its shift is that of self-consistent two-component PBE0, in a triple-zeta basis with spin–orbit core potentials on heavy atoms. A light degenerate radical has its first-order lowering instead, and a free F, Cl or Br atom has its hydride's shift plus that lowering (an atom's from the DFT code's built-in PBE atom)."}, "check_against_measurements": "This reaction counts as unchecked, as the check had too few cases like it. On 20 measured enthalpies of splitting dimers (halides of Li, Na, K, Al, Ga, In, Sn and Fe, and Al2Me6), ωB97M-V is off by a mean of 5 kJ/mol (3.1%), and passes the marks that were set beforehand.", "check_of_the_search": "Of 139 random reactions that were searched again, with 2.5 times the effort and other random starts, 0 of 263 species and 2 of 32 saddles came out over 4 kJ/mol lower. The largest fall in a barrier was 41 kJ/mol (13%). The reaction enthalpies moved by a mean of 0.1 kJ/mol (0.04%). That leaves out 1 whose repeat hadn't ended.", "products_less_reactants": {"enthalpy_at_298_K_kJ_per_mol": {"ωB97M-V": 103.0, "PBE0-D3(BJ)": 91.7, "r²SCAN-D4": 92.9, "ωB97M(2)": 113.0}, "agreement": "The 4 values agree on its sign. They span 21 kJ/mol, or 21% of ωB97M-V's.", "its_parts_kJ_per_mol": {"ωB97M-V electronic energy": 108.3, "spin–orbit shift": 0.0, "PBE0-D3(BJ) zero-point energy": -4.7, "heating to 298 K": -0.5}, "PBE0-D3(BJ)_entropy_at_298_K_J_per_mol_K": 176, "ωB97M-V_Gibbs_energy_at_1_bar_kJ_per_mol": {"298 K": 50, "500 K": 13, "700 K": -24}, "D3(BJ)_dispersion's_part_of_PBE0's_value_kJ_per_mol": 32.8}, "ceilings_on_the_rate": {"method": "A rough ceiling, as no path was searched: the equilibrium constant, times the rate at which the two products would rejoin if every collision of hard spheres 5 Å across did so, and at most kT/h. A barrier to rejoining, a change of spin or the need to line up makes the real rate lower, perhaps by powers of ten. It's the forward rate alone, in the high-pressure limit, so a small molecule at a reactor's pressure can be far slower, and a surface far faster. The rates aren't checked against measurements, and an error of 10 kJ/mol changes one 8-fold at 300 °C. The methods share their entropies, whose error can be tenfold too, and isn't in the spread.", "200 °C": {"log10_of_the_rate_per_s": {"ωB97M-V": 7.3, "PBE0-D3(BJ)": 8.5, "r²SCAN-D4": 8.4, "ωB97M(2)": 6.2}, "spread_across_methods_in_powers_of_ten": 2.4, "in_ωB97M-V": {"set_by": "the products' parting", "ΔH_kJ_per_mol": 101, "log10_of_the_prefactor_of_exp(−ΔH/RT)_per_s": 18.4}}, "300 °C": {"log10_of_the_rate_per_s": {"ωB97M-V": 9.3, "PBE0-D3(BJ)": 10.3, "r²SCAN-D4": 10.2, "ωB97M(2)": 8.3}, "spread_across_methods_in_powers_of_ten": 1.9, "in_ωB97M-V": {"set_by": "the products' parting", "ΔH_kJ_per_mol": 99, "log10_of_the_prefactor_of_exp(−ΔH/RT)_per_s": 18.3}}, "400 °C": {"log10_of_the_rate_per_s": {"ωB97M-V": 10.6, "PBE0-D3(BJ)": 11.5, "r²SCAN-D4": 11.4, "ωB97M(2)": 9.9}, "spread_across_methods_in_powers_of_ten": 1.7, "in_ωB97M-V": {"set_by": "the products' parting", "ΔH_kJ_per_mol": 97, "log10_of_the_prefactor_of_exp(−ΔH/RT)_per_s": 18.2}}}, "species": [{"species": "[Zr(NCO)4]2", "name": "tetrakis(isocyanato)zirconium dimer", "formula": "C8N8O8Zr2", "spin": "singlet", "starts_relaxed": {"by the learned potential": 88, "by DFT, until clearly higher": 6}, "in_PBE0-D3(BJ)": {"bonds_to_the_centre": [{"ligand": "NCO", "count": 2, "distances_Å": {"Zr–N": 2.008}, "bond_order": 0.92, "relaxed_force_constant_N_per_m": 321, "ligand's_intrinsic_charge_e": -0.37}, {"ligand": "NCO", "count": 2, "binds": "bridging", "distances_Å": {"Zr–N": [2.251, 2.26]}, "sum_of_those_bonds'_orders": 0.84, "ligand's_intrinsic_charge_e": -0.4}, {"ligand": "NCO", "count": 4, "distances_Å": {"Zr–N": 2.034}, "bond_order": 0.85, "relaxed_force_constant_N_per_m": 282, "ligand's_intrinsic_charge_e": -0.41}], "angles_degrees": {"N–Zr–N": [70, 86, 99, 103, 105, 108, 143, 145]}, "distance_between_the_centres_Å": 3.661, "bond_order_between_the_centres": 0.0, "centre's_charge_e": {"intrinsic": 1.59, "Bader": 2.62}, "dipole_moment_D": 0.3, "highest_filled_level_eV": -8.93, "orbital_gap_eV": 5.77, "zero_point_energy_kJ_per_mol": 283.9, "entropy_at_298_K_J_per_mol_K": 830, "strongest_harmonic_infrared_bands_[cm⁻¹,km/mol]": [[428, 543], [444, 479], [1458, 625], [2333, 12441], [2361, 2724]], "atoms_Å": "Zr 0.000 0.000 0.000; O 3.974 -1.799 0.288; C 2.927 -1.310 0.189; N 1.841 -0.798 0.079; O -1.639 -1.676 -3.390; C -1.063 -0.856 -2.819; N -0.457 0.012 -2.213; O -0.933 1.881 3.865; C -0.655 1.403 2.843; N -0.361 0.905 1.786; O -3.022 -3.163 0.441; C -2.209 -2.347 0.293; N -1.361 -1.504 0.141; Zr 0.284 1.951 -3.085; O 4.471 1.308 -4.163; C 3.364 1.463 -3.857; N 2.213 1.619 -3.533; O 0.480 4.063 0.449; C 0.398 3.095 -0.171; N 0.306 2.071 -0.828; O -2.177 1.102 -6.631; C -1.513 1.290 -5.696; N -0.820 1.485 -4.730; O -0.544 6.268 -3.157; C -0.299 5.133 -3.109; N -0.040 3.958 -3.061"}}, {"species": "Zr(NCO)4", "name": "tetrakis(isocyanato)zirconium", "formula": "C4N4O4Zr", "spin": "singlet", "starts_relaxed": {"by the learned potential": 32, "by DFT, until clearly higher": 1}, "in_PBE0-D3(BJ)": {"bonds_to_the_centre": [{"ligand": "NCO", "count": 4, "distances_Å": {"Zr–N": 2.02}, "bond_order": 0.88, "relaxed_force_constant_N_per_m": 310, "ligand's_intrinsic_charge_e": -0.4}], "angles_degrees": {"N–Zr–N": [109, 110]}, "centre's_charge_e": {"intrinsic": 1.62, "Bader": 2.62}, "dipole_moment_D": 0.01, "highest_filled_level_eV": -9.08, "orbital_gap_eV": 6.45, "zero_point_energy_kJ_per_mol": 139.6, "entropy_at_298_K_J_per_mol_K": 503, "strongest_harmonic_infrared_bands_[cm⁻¹,km/mol]": [[170, 12], [436, 684], [654, 231], [1461, 594], [2327, 9204]], "atoms_Å": "Zr 0.000 0.000 0.000; O -4.281 -0.943 0.130; C -3.148 -0.692 0.095; N -1.973 -0.431 0.058; O 1.975 -1.704 3.527; C 1.452 -1.253 2.593; N 0.910 -0.786 1.624; O 1.757 -1.705 -3.640; C 1.291 -1.255 -2.676; N 0.808 -0.788 -1.677; O 0.546 4.352 -0.014; C 0.399 3.201 -0.011; N 0.247 2.006 -0.007"}}], "notes_on_the_results": {"remarks": ["The dimer is bridged by 2 NCO."]}, "run_times": ["search over shapes, conformers and spins, with the learned potential OrbMol-v2, 2 runs (13 to 26 atoms): 73 to 1,099 s each on 4 vCPUs (AMD EPYC).", "PBE0-D3(BJ) relaxations and vibrations, in the DFT code (26 atoms): 4,164 s on 16 vCPUs (AMD EPYC).", "single points in four functionals, with PBE0's charges and bond orders, in the DFT code (26 atoms): 458 s on 16 vCPUs (AMD EPYC).", "PBE0-D3(BJ) relaxations and vibrations, in the DFT code (13 atoms): 331 s on 8 vCPUs (AMD EPYC).", "single points in four functionals, with PBE0's charges and bond orders, in the DFT code (13 atoms): 145 s on 8 vCPUs (AMD EPYC).", "PBE0 single points without and with spin–orbit coupling, in the DFT code (26 atoms): 51 s on 16 vCPUs (AMD EPYC).", "PBE0 single points without and with spin–orbit coupling, in the DFT code (13 atoms): 15 s on 8 vCPUs (AMD EPYC)."]}